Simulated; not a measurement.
{"formula": "ScMn2", "space_group": "P6_3/mmc", "property": "relaxed structure and ground state", "method": {"name": "vdW-DF3-opt2", "program": "VASP 6.6.1", "in_general": "The crystal is relaxed with density functional theory in VASP, a plane-wave PAW code, using vdW-DF3-opt2, a nonlocal van der Waals functional, with spin. DFT starts from a learned potential's guess (PET-MAD or PET-OMat) where that lies near the starting structure, and from the starting structure too where the guess goes far. A few collinear magnetic orders are tried wherever a moment survives, and the relaxation keeps the starting symmetry unless such an order lowers it. All this is at 0 K, for perfectly ordered crystals, without zero-point energy, spin–orbit coupling or a Hubbard U. VASP gives the energies, forces and stresses, and our own optimiser moves the atoms and the cell, with the stress corrected for the finite cutoff.", "caveats": ["This functional's exchange is a GGA's, which makes a magnetic insulator's gap far too narrow, or closes it. In our test rev-vdW-DF2 gave NiCl₂ 1.0 eV, where HSE06 gave 4.2."]}, "notes": ["This functional's exchange is a GGA's, which makes a magnetic insulator's gap far too narrow, or closes it. In our test rev-vdW-DF2 gave NiCl₂ 1.0 eV, where HSE06 gave 4.2."], "structure": {"cell": {"a": 4.84, "c": 8.024}, "sites": [["Sc", "4f", "1/3", "2/3", 0.0635], ["Mn", "2a", 0, 0, 0], ["Mn", "6h", 0.829, 0.658, 0.25]], "relaxed_in": "vdW-DF3-opt2", "starting_structure": "a calculated one from the Materials Project", "before_relaxation": {"space_group": "P6_3/mmc", "cell": {"a": 5.342, "c": 8.235}, "sites": [["Sc", "4f", "1/3", "2/3", 0.0659], ["Mn", "2a", 0, 0, 0], ["Mn", "6h", 0.829, 0.658, 0.25]]}}, "values": {"volume_Å3_per_atom": 13.57, "density_g_per_cm3": 6.32, "formation_energy_eV_per_atom": -0.201, "band_gap_eV": 0.0, "magnetic_order": "antiferromagnetic", "net_spin_moment_μB_per_formula_unit": 0.0, "largest_atomic_spin_moment_μB": 1.03}, "notes_on_the_results": {"notes": ["Relaxed ScMn₂: space group P6_3/mmc, 12 atoms in the primitive cell, 13.57 Å³ per atom, 6.32 g/cm³", "Neighbours: Sc has 12 Mn (3 at 2.84, 6 at 2.85 and 3 at 2.86 Å) and 4 Sc (3 at 2.97 and 1 at 2.99 Å). Mn1 has 6 Mn at 2.47 Å and 6 Sc at 2.84 Å [icosahedron]. Mn2 has 6 Mn (2 at 2.36, 2 at 2.47 and 2 at 2.48 Å) and 6 Sc (4 at 2.85 and 2 at 2.86 Å) [icosahedron].", "DFT ends in this structure both from the starting structure and from a learned potential's guess.", "Formation energy: −0.201 eV per atom, from hcp Sc (space group P6_3/mmc) and antiferromagnetic fcc Mn (space group Fm-3m, not its usual form).", "Magnetism: antiferromagnetic, with no net moment. Spins are opposed in all of the Mn1–Mn1 pairs at 4.01 Å and in none at 4.84 Å. The spins form alternating (001) layers, 4.0 Å apart. The moments within atomic spheres, whose radii are about 0.4 of each atom's shortest bond and so grow with it, are Sc ±0.04, Mn1 ±1.03 μB.", "This is the lowest state found from 37 collinear starts. On the structure relaxed from parallel spins, rougher runs with fewer k-points give the states these energies in meV per magnetic atom, by the share of pairs that are opposed: this order (all of Mn1–Mn1 at 3.98 Å), −6.1; half of Mn1–Mn2 at 2.46 Å, all of Mn1–Mn1 at 3.98 Å and 2/5 of Mn2–Mn2 at 4.85 Å (0.3 to 0.9 μB on only half of the Mn), −5.8; no moments, 0. With each relaxed and with the full k-points, this state lies 5.7 meV per magnetic atom below the state without moments. The list leaves out further states, from +3.9 up. The atoms that count as magnetic here are 1/4 of the Mn.", "Band gap (vdW-DF3-opt2): none, so it is a metal. The density of states at the Fermi level, averaged over about 0.1 eV, is 1.22 per eV per atom."]}, "run_times": {"this_calculation": ["VASP, vdW-DF3-opt2 single point, 37 runs (12 atoms): from 2.1 min (192 k-points, light settings) to 27 min (48 k-points, spin-polarised, light settings) on 16 vCPUs, summing to 5.1 h.", "VASP, vdW-DF3-opt2 single point, 6 runs (24 atoms, spin-polarised, light settings): from 19 min (96 k-points) to 2.9 h (72 k-points) on 32 vCPUs, summing to 8.5 h.", "The learned potential PET-OMat, finite-difference Hessian to precondition DFT's relaxation, 11 runs: from 8 s (12 atoms) to 13 s (24 atoms) on 4 vCPUs, summing to 1.9 min.", "VASP, vdW-DF3-opt2 relaxation, 6 runs (12 atoms): from 3.2 min (75 k-points, 3 steps) to 26 min (144 k-points, spin-polarised, 7 steps) on 16 vCPUs, summing to 83 min.", "VASP, vdW-DF3-opt2 relaxation, 5 runs (24 atoms, spin-polarised): from 55 min (60 k-points, 3 steps) to 6.4 h (54 k-points, 17 steps) on 32 vCPUs (AMD EPYC), summing to 15 h.", "VASP, vdW-DF3-opt2 single point with band energies (12 atoms, 320 k-points, bands at 125 k-points, spin-polarised): 16 min on 16 vCPUs (AMD EPYC).", "Together these used 857 vCPU-hours."]}}